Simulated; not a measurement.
{"formula": "Ba4ZrOs3O12", "space_group": "R-3m", "property": "Mössbauer parameters", "of": {"nucleus": "189Os"}, "method": {"name": "r²SCAN", "program": "dft", "known_error": "These runs use the DFT code's usual PAW data, as the ground state did."}, "notes": ["The parameters are for atoms at rest. Velocities are for the γ ray of 36.2 keV. The coupling is eQVzz, for the ground level's tabulated quadrupole moment Q of +860 mb (Stone, IAEA, INDC(NDS)-0833, 2021). A site's number counts its element's sites in the structure's order.", "The hyperfine field rests on the calculated magnetic order, leaves out its orbital and dipolar parts, which can be as large, and isn't given as a value. It has hardly been tested at this nucleus, and may be several times off.", "The isomer shift is against a source of ¹⁸⁹Ir, from the density at the nucleus by a straight line that is fitted to the measured shifts of 5 sites. So few sites, none of them in an alloy, make the known error itself unsure, and three of them are complex ions, which we calculated in salts of our own choice. We haven't compared this nucleus's calculated couplings with measured ones.", "Spin–orbit coupling is left out, which can move the gradients at and beside Os. In our tests it moved some heavy elements' by next to nothing, and Bi's in Bi₂Se₃ by over half.", "The gradients are those of the magnetic state, whose order, uneven filling of the orbitals or slight distortion can give a site a gradient or an asymmetry that the structure's symmetry forbids.", "The gradient at Os depends on how its open d shell is filled, which spin–orbit coupling, left out here, can change. In our tests on four salts of Fe with nearly degenerate d orbitals, the splittings were mostly 1.6 to 3 times too large.", "The remaining notes are on the crystal's structure and ground state.", "With spin–orbit coupling a gap in r²SCAN is usually too narrow, so it needn't be nearer the real one than the gap without.", "The magnetic orders were compared without spin–orbit coupling, which is strong on Os, and can change which is lowest.", "r²SCAN can choose the wrong magnetic order, or give one to a crystal that really has none."], "caution": "The crystal's structure or ground state is in some doubt; see the notes after the results.", "values": {"sites": {"Os1": {"isomer_shift_mm_per_s": 1.3, "quadrupole_coupling_mm_per_s": 14.66, "Vzz_1e21_V_per_m2": 20.6, "asymmetry": 0, "Vzz_axis": "along c", "contact_hyperfine_field_T": null}, "Os2": {"isomer_shift_mm_per_s": 0.57, "quadrupole_coupling_mm_per_s": -9.18, "Vzz_1e21_V_per_m2": -12.9, "asymmetry": 0, "Vzz_axis": "along c", "contact_hyperfine_field_T": null}}, "mean_isomer_shift_mm_per_s": 0.81}, "structure": {"cell": {"a": 5.815, "c": 29.178}, "sites": [["Ba", "6c", 0, 0, 0.1296], ["Ba", "6c", 0, 0, 0.2862], ["Zr", "3a", 0, 0, 0], ["Os", "3b", 0, 0, 0.5], ["Os", "6c", 0, 0, 0.412], ["O", "18h", 0.1561, 0.8439, 0.4549], ["O", "18h", 0.1628, 0.8372, 0.6263]], "relaxed_in": "r²SCAN", "starting_structure": "a calculated one from the Open Quantum Materials Database"}, "ground_state": {"method": "r²SCAN", "program": "dft", "energy_above_hull_meV_per_atom": 25, "magnetic_order": "antiferromagnetic"}, "notes_on_the_results": {"notes": ["At Os1 the calculation gives a contact hyperfine field of zero.", "At Os2 the calculation gives a contact hyperfine field of size 59.8 T.", "By Löwdin's projections in the DFT code, Os1's d orbitals hold 6.34 electrons, and dxy + dx²−y² − (dxz + dyz)/2 − dz² is +0.55, with z along the axis of Vzz; Os2's d orbitals hold 5.98 electrons, and dxy + dx²−y² − (dxz + dyz)/2 − dz² is −0.16, with z along the axis of Vzz. These counts move charge from anions to cations, so they compare only between sites with like neighbours, and to about 0.03 electron. A positive imbalance makes Vzz more positive, but uneven p orbitals, which aren't counted, often outweigh it.", "The remaining notes are on the crystal's structure and ground state.", "Without a U, the gap in r²SCAN of a compound with moments on an open d shell can be several times too narrow.", "By the formula's charges, its Os has four 5d electrons, and in an octahedron spin–orbit coupling usually leaves such an ion with no moment (J = 0). So the real crystal may well have no moments on Os, and no order of them. In our tests K₂OsBr₆ and Ba₂YIrO₆ kept their moments even with the coupling, though both are really non-magnetic (Warzanowski et al., doi:10.1103/PhysRevB.108.125120, 2023; and Hammerath et al., arXiv:1707.06027, 2017)."]}, "run_times": {"this_property": ["r²SCAN single point with electric field gradients (20 atoms, 196 k-points, spin-polarised): 2.2 min on 4 vCPUs (Intel Xeon).", "r²SCAN single point (20 atoms, 196 k-points, spin-polarised): 66 s on 16 vCPUs (Intel Xeon).", "Together these used 26 vCPU-minutes."]}}